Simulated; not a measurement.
{"formula": "MoIr5", "space_group": "P-62m", "property": "plasma frequency and Fermi velocity", "method": {"name": "r²SCAN", "program": "The DFT code and BoltzTraP2 26.3.1", "known_error": "In our tests on 28 metals, its plasma frequencies missed the measured ones by 13% in the median and were mostly too high, most of all in the magnets Fe and FeSn, at 1.7 and 2.6 times the measured."}, "notes": ["BoltzTraP2 interpolated the bands from 1200 irreducible k-points. The sums over the Fermi surface are at 300 K, without spin–orbit coupling. The plasma frequency is Drude's, unscreened. All electrons are taken to have one mean free path λ, which isn't calculated. Correlations that make electrons heavier are left out."], "caution": "The crystal's structure or ground state is in some doubt; see the notes after the results.", "values": {"plasma_frequency_eV": 5.42, "rms_fermi_velocity_1e5_m_per_s": 4.86, "resistivity_times_mean_free_path_1e-16_ohm_m2": 8.97, "lowest_plasma_frequency_eV": 4.57, "highest_plasma_frequency_eV": 6.81, "resistivity_times_mean_free_path_along_best_axis_1e-16_ohm_m2": 5.39, "resistivity_times_mean_free_path_along_worst_axis_1e-16_ohm_m2": 13.4}, "structure": {"cell": {"a": 4.766, "c": 4.378}, "sites": [["Mo", "1a", 0, 0, 0], ["Ir", "2c", "1/3", "2/3", 0], ["Ir", "3g", 0.3378, 0, 0.5]], "relaxed_in": "r²SCAN", "starting_structure": "a calculated one from the Alexandria database"}, "ground_state": {"method": "r²SCAN", "program": "dft", "energy_above_hull_meV_per_atom": 38, "magnetic_order": "none"}, "notes_on_the_results": {"notes": ["The plasma frequency is 4.57 eV in the ab plane and 6.81 along c, with a root mean square of 5.42. On their own k-mesh, these sums have 0.68 states per eV and atom at the Fermi level.", "The resistivity times λ is 13.4 × 10⁻¹⁶ Ω m² in the ab plane and 5.39 along c, with a harmonic mean of 8.97.", "The remaining notes are on the crystal's structure and ground state.", "Another structure of this formula, one from Alexandria in space group Cmmm, lies 21 meV per atom below the crystal."]}, "run_times": {"this_property": ["r²SCAN single point with band energies, 5 runs (6 atoms, 576 k-points): from 13 s (bands at 84 k-points) to 37 s (bands at 320 k-points) on 4 vCPUs (AMD EPYC), summing to 2.2 min.", "r²SCAN single point with band energies, 2 runs (6 atoms, 576 k-points): 8 s (bands at 440 k-points) and 18 s (bands at 1,200 k-points) on 16 vCPUs.", "BoltzTraP2, band interpolation and Boltzmann transport, 4 runs (6 atoms, 6 bands): from 7 s (84 irreducible k-points) to 18 s (1,200 irreducible k-points) on 4 vCPUs (AMD EPYC), summing to 40 s.", "Together these used 18 vCPU-minutes."]}}